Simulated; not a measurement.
{"formula": "CaAu3Ga", "space_group": "Pa-3", "property": "dilute substitutional solute", "of": {"solute": "Cu"}, "method": {"name": "r²SCAN supercell, relaxed in a fixed cell and corrected for its strain", "program": "dft", "known_error": "In pure non-magnetic metals, plain r²SCAN missed 22 measured heats of solution by 0.13 eV on average and up to 0.5, 32 changes of volume by 0.6 Å³ and up to 3.8, with transition metals' the worst, and 18 bindings with a vacancy by 0.07 eV and up to 0.2, and all three heats at saturation were 0.3 to 0.7 eV too high; no compound was checked."}, "notes": ["One atom of Cu took the place of one of Ga or Au or Ca in a supercell of 80 atoms that repeats every 13.0 Å, and the atoms were relaxed in the fixed cell. Each of three unlike sites was calculated.", "The values leave out spin–orbit coupling."], "values": {"replaces": "Ga", "heat_of_solution_from_its_element_eV": 0.15, "chemical_potential_of_the_replaced_atom_for_that_heat_from_its_element_eV": -0.59, "heat_of_solution_at_saturation_eV": 0.15, "change_of_volume_Å3_per_solute_atom": 1.5}, "structure": {"cell": {"a": 9.196}, "sites": [["Ca", "8c", 0.1103, 0.1103, 0.1103], ["Au", "24d", 0.0711, 0.737, 0.1327], ["Ga", "8c", 0.384, 0.384, 0.384]], "relaxed_in": "r²SCAN", "starting_structure": "a measured one from the Crystallography Open Database"}, "ground_state": {"method": "r²SCAN", "program": "dft", "energy_above_hull_meV_per_atom": 0, "magnetic_order": "none"}, "notes_on_the_results": {"notes": ["Its heat of solution on Ga is 0.15 eV, counted from fcc Cu (space group Fm-3m). That is for the growth of the host that favours the solute most, with a chemical potential, counted from the element at 0 K, of −0.59 eV for Ga, in equilibrium with solid CaAu₂ from the Materials Project and solid Ca₂Au₇ (structure by analogy). The heat would be 0.34 eV on Au and 0.41 eV on Ca, in the growth that favours each. So those differences needn't be site preferences. The Cu prefers the site of Ga to that of Au by 0.34 eV where the host is grown poorest in Ga, the site of Ga to that of Au by 0.04 eV where it is poorest in Au, and the site of Ga to that of Ca by 0.12 eV where it is poorest in Ca. None of the compounds of Cu that were calculated would form first in that growth, so the heat at saturation is the same. The higher the heat at saturation, the less dissolves.", "With the Cu on Ga, relaxing moves the nearest atoms: 6 Au by between 0.09 Å inwards and 0.04 Å outwards. The Cu ends 0.08 Å off the site, and as nearest neighbours has 6 Au at 2.59 to 2.68 Å. By the cell's stress and the host's bulk modulus, each atom of Cu would swell the crystal by 1.5 Å³, or 8% of a mean atom's volume. The solute is set against the supercell relaxed without it, which lies 0.03 eV above the undistorted crystal. The Cu has next to no moment.", "On Au the Cu would change the volume by −5.3 Å³, and has 2 Ga at 2.50 to 2.63 Å, 4 Au at 2.68 to 3.10 Å and 1 Ca at 3.10 Å. On Ca it would change the volume by −3.7 Å³, ends 0.65 Å off the site, and has 6 Au at 2.69 to 2.84 Å and 3 Ga at 3.20 Å.", "No site between the atoms was calculated. Each cell was relaxed again after the Cu had been pushed 0.3 Å off its place, so that no symmetry could hold it. That gained no more than 0.02 eV. A lower form may still have been missed. Zero-point motion and the entropy of vibrations are left out."]}, "run_times": {"this_property": ["Choice of a supercell: 1 s on 16 vCPUs (AMD EPYC).", "r²SCAN single point, 12 runs: from 27 s (40 atoms, 250 k-points) to 29 min (80 atoms, 5×5×5 k-mesh) on 16 vCPUs, summing to 64 min.", "r²SCAN relaxation in a fixed cell, 9 runs (80 atoms, 2×2×2 k-mesh): from 44 s (6 steps) to 2.0 min (5 steps) on 16 vCPUs, summing to 12 min.", "Together these used 20 vCPU-hours.", "Its runs, timed or not, include those on the perfect crystal, but not any shared ones behind its elements' energies and its competing phases."]}}